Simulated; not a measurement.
{"formula": "Li3InU3Se8", "space_group": "R-3m", "property": "orbital make-up of the electronic states", "method": {"name": "r²SCAN, with Löwdin's projections of the states", "program": "our DFT code", "known_error": "In our tests on 61 crystals, our DFT code and VASP agreed within 0.05 eV on a centre and 1 point on a share nine times in ten, but another choice of orbitals often changes a share by 10 to 60% of itself, and typically moves a centre by 0.1 eV, or by 0.3 for an early metal's d and 0.7 for a metal's p."}, "notes": ["Our DFT code projects the states on free atoms' orbitals, made orthogonal by Löwdin's method, and our own script averages over energy, so counts and shares are approximate.", "A shell's centre is the mean energy of the middle 80% of its filled states, over all its element's atoms, and its marks are the means around their 10% and 90% points. Its count includes its share of the bonds, so a formally empty shell has one too.", "Energies are from the Fermi level, and states are counted down to −12 eV, or −17 for In 5s, In 5p, U 6d and Se 4p. A shell may have gaps between its marks, so its centre is a mean and needn't be a level. Weight in a distant band can pull a mark far out, and the centre too.", "In reality the 5f states of U are much changed by spin–orbit coupling and by correlation, which are left out, so their figures are only a rough guide.", "Densities of states are of both spins, and are converged to about 5%, except beside narrow peaks and in dips. Those at the Fermi level are averaged over about 0.1 eV, so beside a steep edge they take in its tail.", "The rest of the states lies in shells that aren't named, such as most elements' outer s, or in no orbital, as between the atoms. Most metals' empty p shells aren't projected on, so their neighbours' counts and shares take in part of that weight.", "The d shell of U is wide enough to take in part of the neighbours' states, so its weight in the filled states and at the Fermi level can be too high.", "These states are calculated without spin–orbit coupling, which would split In 5p and Se 4p.", "The remaining notes are on the crystal's structure and ground state.", "A partly filled 5f shell has several states in r²SCAN, and a calculation can end in one that is up to 0.1 eV per atom above the lowest, with another gap and another ranking of the magnetic orders.", "The ground state's moments on uranium are the spins alone, without the orbital moments that spin–orbit coupling brings. The real moments on uranium, and their order, may be quite different, or they may vanish.", "r²SCAN puts the filled 5f levels of uranium too high and the empty ones too low, which can close a gap, and then makes its magnetic order unreliable.", "r²SCAN can give a metal moments that are too large, or that the real one lacks, and can choose the wrong order."], "caution": "The crystal's structure or ground state is in some doubt; see the notes after the results.", "structure": {"cell": {"a": 8.214, "c": 19.509}, "sites": [["Li", "9d", 0.5, 0, 0.5], ["In", "3a", 0, 0, 0], ["U", "9e", 0.5, 0, 0], ["Se", "6c", 0, 0, 0.2478], ["Se", "18h", 0.161, 0.839, 0.083]], "relaxed_in": "r²SCAN", "starting_structure": "a calculated one from the Alexandria database"}, "values": {"filled_shells": {"In 5s": {"electrons_per_atom": 1.0, "centre_eV": -6.63, "lower_mark_eV": -11.7, "upper_mark_eV": -4.5}, "In 5p": {"electrons_per_atom": 1.6, "centre_eV": null, "lower_mark_eV": null, "upper_mark_eV": -2.9}, "U 6d": {"electrons_per_atom": 2.1, "centre_eV": null, "lower_mark_eV": null, "upper_mark_eV": -1.9}, "U 5f": {"electrons_per_atom": 3.0, "centre_eV": -0.81, "lower_mark_eV": -2.7, "upper_mark_eV": -0.3}, "Se 4p": {"electrons_per_atom": 4.6, "centre_eV": -3.23, "lower_mark_eV": -4.7, "upper_mark_eV": -2.0}}, "states_at_the_fermi_level_per_eV_per_atom": 0.24, "mean_states_per_eV_per_atom_in_ranges_from_the_fermi_level": {"−1.5 to 0 eV": 0.36, "−0.3 to 0 eV": 0.3, "0 to 0.3 eV": 0.24, "0 to 1.5 eV": 0.62}, "shares_at_the_fermi_level_percent": {"U 5f": 61, "U 6d": 17, "Se 4p": 14, "In 5s": 6, "the rest": 3}, "states_at_the_fermi_level_per_eV_per_atom_of_its_element": {"In 5s": 0.2, "In 5p": 0.005, "U 6d": 0.2, "U 5f": 0.73, "Se 4p": 0.064}}, "ground_state": {"method": "r²SCAN", "program": "our DFT code", "energy_above_hull_meV_per_atom": 43, "magnetic_order": "ferromagnetic", "kind_of_order_is_decided_in_this_method": false}, "notes_on_the_results": {"notes": ["Part of In 5p lies far down, among the s bands, which pull its lower mark down to −13.3 eV, and can pull its centre too, which comes out at −6.24 eV, so neither is given as a value.", "Part of U 6d lies far down, among the s bands, which pull its lower mark down to −13.3 eV, and can pull its centre too, which comes out at −4.72 eV, so neither is given as a value.", "Within 1.5 eV of the Fermi level the density of states, per eV and atom and averaged over about 0.1 eV, is highest (1.39) at +1.00 eV. Unaveraged, it is under 0.002, as in a gap or a very light band, from about −1.52 to −0.82 eV.", "The remaining notes are on the crystal's structure and ground state.", "The magnetic order is undecided, since the lowest states are too close to rank with confidence."]}, "run_times": {"this_property": ["Our DFT code, r²SCAN single point with density of states (15 atoms, 6×6×6 k-mesh, 10×10×10 k-mesh for the density of states, spin-polarised): 79 s on 16 vCPUs (AMD EPYC)."]}}